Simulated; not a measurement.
{"formula": "CoF3", "space_group": "P3_121", "property": "orbital make-up of the electronic states", "method": {"name": "r²SCAN+U (U = 2.3 eV on Co), with Löwdin's projections of the states", "program": "our DFT code", "known_error": "In our tests on eleven compounds of Cr to Ni, VASP's U, which acts on other orbitals than our DFT code's, gave the d states 1 to 9 points more of the valence edge, in one made the lowest empty state another band's, and moved the d states' centre up by up to 0.4 eV and the anion's p down by up to 0.6 in the five where those were compared, while another choice of orbitals often changes a share by 10 to 60% of itself."}, "notes": ["Our DFT code projects the states on free atoms' orbitals, made orthogonal by Löwdin's method, and our own script averages over energy, so counts and shares are approximate.", "A shell's centre is the mean energy of the middle 80% of its filled states, over all its element's atoms, and its marks are the means around their 10% and 90% points. Its count includes its share of the bonds, so a formally empty shell has one too.", "What a shell has below the lowest energy that is counted, as in the 2s bands of N, O and F, is left out, so its count can be short.", "Energies are from the valence-band top, and states are counted down to −12 eV. A shell may have gaps between its marks, so its centre is a mean and needn't be a level. Weight in a distant band can pull a mark far out, and the centre too.", "The U lowers the filled states of the shell that it acts on and raises the empty ones, so these figures depend on its size.", "The shares of the highest filled and the lowest empty state are means over any states that are degenerate with them. Those within 0.3 eV can differ, since a flatter band nearby can outweigh that state.", "The rest of the states lies in shells that aren't named, such as most elements' outer s, or in no orbital, as between the atoms. Most metals' empty p shells aren't projected on, so their neighbours' counts and shares take in part of that weight.", "The remaining notes are on the crystal's structure and ground state.", "In our tests on five chlorides and bromides, the gap in r²SCAN with a U was up to 1.5 eV too narrow. We have tested no fluoride, whose gap may be several eV too narrow.", "r²SCAN+U can choose the wrong magnetic order, or give one to a crystal that really has none.", "With a U, an order of the d orbitals can distort a crystal far more than it really does."], "caution": "The crystal's structure or ground state is in some doubt; see the notes after the results.", "values": {"filled_shells": {"Co 3d": {"electrons_per_atom": 6.6, "centre_eV": -4.19, "lower_mark_eV": -6.5, "upper_mark_eV": -0.6}, "F 2p": {"electrons_per_atom": 5.7, "centre_eV": -2.09, "lower_mark_eV": -5.0, "upper_mark_eV": -0.6}}, "shares_within_0.3_eV_of_the_valence_band_top_percent": {"Co 3d": 52, "F 2p": 47, "the rest": 1}, "shares_within_0.3_eV_of_the_conduction_band_bottom_percent": {"Co 3d": 87, "F 2p": 12}, "shares_of_the_highest_filled_state_percent": {"Co 3d": 51, "F 2p": 49}, "shares_of_the_lowest_empty_state_percent": {"Co 3d": 88, "F 2p": 11, "the rest": 1}}, "structure": {"cell": {"a": 5.385, "c": 6.581}, "sites": [["Co", "3a", 0.3349, 0, "1/3"], ["F", "3b", 0.8188, 0, "5/6"], ["F", "6c", 0.1913, 0.6927, 0.5078]], "relaxed_in": "r²SCAN+U (U = 2.3 eV on Co)", "starting_structure": "a calculated one from the Open Quantum Materials Database"}, "ground_state": {"method": "r²SCAN+U", "program": "our DFT code", "energy_above_hull_meV_per_atom": 15, "magnetic_order": "antiferromagnetic"}, "notes_on_the_results": {"notes": ["The remaining notes are on the crystal's structure and ground state.", "The crystal's relaxation began in space group P3 with 12 atoms in the primitive cell, and ended within 0.03 Å of the higher symmetry of space group P3_121.", "The crystal lies 15 meV per atom above another structure of this formula, in space group C2/c.", "The electrons with a U may settle in several states, and this is the lowest that a search found in this cell."]}, "run_times": {"this_property": ["Our DFT code, r²SCAN+U single point with density of states (24 atoms, 108 k-points, 720-point k-mesh for the density of states, spin-polarised): 2.5 min on 16 vCPUs (Intel Xeon)."]}}